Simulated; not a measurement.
{"fragment": "N(CH3)2", "formula": "C2H6N", "face": "CoAl(110)", "about": "Part of a network of reactions for the thermal atomic layer deposition of CoAl on itself. The slab was cut from the crystal at rev-vdW-DF2's lattice (a = 2.839 Å), and is 6.2 Å thick, with its lowest 50% of atoms held and Al and Co outermost. It's the face that NiAl and RhAl have lowest in rev-vdW-DF2, and its surface energy is 5% above that of CoAl's own lowest, (210), at the middle of the film's range of chemical potentials. In rev-vdW-DF2's tests of this slab with Cl, CO and an adatom, a finer k-mesh than the energies' moved an energy of adsorption by up to 0.02 eV (0.8%), a wider cell (where the site was the same) by 0.006 eV (0.3%), and more held layers by 0.04 eV (1.9%), where the percentages are of those energies' mean size. The clean slab has no moment in rev-vdW-DF2, but r²SCAN+rVV10 has a magnetic state that is 41 meV an atom lower, which isn't used.", "method": "Plane-wave PAW DFT. rev-vdW-DF2 made the structures and vibrations, from starts that learned potentials proposed, and r²SCAN+rVV10, optB88-vdW and RPBE are single points on those structures. optB88-vdW is close kin to rev-vdW-DF2, so their agreement shows little, and RPBE has no dispersion, so it binds large fragments too weakly. A star marks what is adsorbed. Each fragment is alone in its cell on a clean face, where a film that grows is crowded and rough. Energies are electronic, with no zero-point energy unless they say so. The slab is Al32Co32, with its lowest 32 atoms held, in a cell of 0.91 nm² by 22.5 Å, with a dipole correction. Its k-mesh is 2×2 shifted for structures and 3×3 shifted for energies, which are extrapolated from a Gaussian smearing of 0.2 eV. Each energy had a search for lower electronic states. rev-vdW-DF2's also tested for a magnet, and the other methods have spin only where it found one. Free molecules and solids were relaxed in rev-vdW-DF2 too, in cells and meshes of their own, and each method has one cutoff for them and the slab. Atoms count as bonded within 1.22 times the sum of their covalent radii plus 0.1 Å, and hollows of different stacking aren't told apart. Wavenumbers are with the slab held still, so by the reduced mass the stretch of a bond to one of its atoms is too low, by up to about half where that atom is much the lighter.", "search": "The learned potential PET-MAD relaxed 112 starts, which were made by docking it at random sites. It then tried 64 changes to the lowest. Another learned potential relaxed 144 more starts. DFT relaxed 2 of the proposed structures.", "known_errors": ["Against 9 binding energies of H, O and small molecules on Ru, Rh and Ir, derived from measurements, the mean absolute error was 0.33 eV (29% of the mean size) in rev-vdW-DF2, 0.49 (43%) in r²SCAN+rVV10, 0.33 (29%) in optB88-vdW and 0.29 (25%) in RPBE. In rev-vdW-DF2, all of them were too strong. RPBE's error is mostly that of NH₃ and two alkanes, which it binds too weakly or not at all. In rev-vdW-DF2, 7 differences between them of over 0.2 eV (0.61 on average) were 25% off, and 100% had the right sign. So rev-vdW-DF2 missed our pass mark (0.2 eV and 25%, with differences under 50% off and 85% right in sign). Trends between faces are barely tested. No measured case had a halogen, a precursor or a large ligand, or was on Mo or a compound.", "A random 75 early fragments were searched again, about three times as hard and from another seed. In rev-vdW-DF2 that found a state over 0.1 eV lower (3% of a mean formation energy) in 6 of them, by at most 0.8 eV. The larger ones among them had had about 50 to 65 starts on PET-MAD, where later ones have 112."], "first_starts_that_became_something_else_on_PET-MAD": {"CH3NCH2* + H*": 6}, "formation_energy_eV": {"reaction": "2 CH4(g) + NH3(g) → N(CH3)2* + 2.5 H2(g)", "rev-vdW-DF2": 1.2, "r²SCAN+rVV10": 1.28, "optB88-vdW": 1.16, "RPBE": 2.47, "range": "1.31 eV, 86% of their mean size (0.12 eV without RPBE)", "signs": "agree"}, "in_rev-vdW-DF2": {"bonded": "N to 1 Al and 1 Co; H to 1 Co", "bonds_to_the_slab_Å": {"N5–Al(s)": [1.97], "N5–Co(s)": [2.05], "H9–Co(s)": [1.8]}, "own_bonds_Å": {"C1–H2": 1.1, "C1–H3": 1.11, "C1–H4": 1.1, "C1–N5": 1.47, "N5–C6": 1.47, "C6–H7": 1.11, "C6–H8": 1.1, "C6–H9": 1.14}, "bader_charge_e": -0.67, "bader_charges_e": {"C1": 0.31, "H2": -0.02, "H3": 0.0, "H4": 0.01, "N5": -1.25, "C6": 0.3, "H7": 0.02, "H8": 0.01, "H9": -0.05}, "work_function_eV": {"clean": 5.0, "with_it": 4.28}, "d_band_centre_of_the_bonded_atoms_when_clean_eV": -0.72, "largest_move_of_a_slab_atom_Å": 0.16, "wavenumbers_cm-1": "106 129 171 219 247 278 318 399 525 898 1021 1036 1100 1109 1179 1292 1389 1404 1422 1437 1474 2543 2874 2884 2936 2943 2963", "poses_and_their_eV_above_it_on_the_structures_mesh": [["N to 1 Al and 1 Co; H to 1 Co", 0.0], ["N to 2 Co", 0.3]], "structure_Å": "C1 0.00 0.00 2.63; H2 -0.12 1.02 2.24; H3 -0.73 -0.12 3.45; H4 1.02 -0.10 3.04; N5 -0.25 -1.00 1.58; C6 -0.33 -2.30 2.26; H7 -1.10 -2.28 3.06; H8 0.63 -2.62 2.69; H9 -0.69 -3.16 1.60; Al(s) -1.55 -0.77 0.13; Co(s) 0.95 -0.95 -0.08; Co(s) -0.62 -3.22 -0.20"}, "run_times": ["a search for a fragment's poses with the learned potential PET-MAD (73 atoms): 530 s on 16 vCPUs (AMD EPYC).", "relaxations with a learned potential, and not DFT (73 atoms): 24 s on one shared H100.", "rev-vdW-DF2 relaxation of a slab, 3 runs (64 to 73 atoms): 17 to 148 s each on 16 vCPUs (AMD EPYC, Intel Xeon).", "rev-vdW-DF2 single point on a slab, with a search for lower electronic states, 3 runs (64 to 73 atoms): 11 to 377 s each on 16 vCPUs (AMD EPYC).", "r²SCAN+rVV10 single point on a slab, with a search for lower electronic states, 2 runs (64 to 73 atoms): 62 to 144 s each on 16 vCPUs (AMD EPYC).", "optB88-vdW single point on a slab, with a search for lower electronic states, 2 runs (64 to 73 atoms): 23 to 42 s each on 16 vCPUs (AMD EPYC).", "RPBE single point on a slab, with a search for lower electronic states, 2 runs (64 to 73 atoms): 15 to 30 s each on 16 vCPUs (AMD EPYC).", "rev-vdW-DF2 force constants of an adsorbate by finite differences in the DFT code, 2 runs (73 atoms): 357 to 432 s each on 16 vCPUs (AMD EPYC)."]}